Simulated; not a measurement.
{"formula": "SrHfO3", "space_group": "Pnma", "property": "an insulator's gap by self-consistent GW, with excitons in the screening", "method": {"name": "QSGW with the vertex, starting from the crystal as relaxed in r²SCAN", "program": "VASP 6.6.1; our DFT code", "as_run": ["QSGW with the vertex, by VASP on top of our DFT code's G₀W₀, on the structure that r²SCAN relaxed in our DFT code, without spin–orbit coupling or phonons. Starting from HSE06, the levels and orbitals are iterated in both G and the screening, first plainly and then with the attraction between electrons and holes in the screening."], "by_quantity": ["band gap, least direct gap: QSGW with the vertex"], "in_general": "Quasiparticle self-consistent GW, with a vertex that adds the attraction between electrons and holes to its screening, and so removes most of plain QSGW's excess. A like method missed measured gaps by 0.3 eV on average over 101 crystals (Großmann and colleagues, 2025). Spin–orbit coupling and phonons, which both narrow gaps, are left out. Our DFT code calculates the first step and VASP the further cycles. Our own scripts extrapolate the first step in plane waves and k-points, add the cycles' change, corrected for their coarse mesh, and interpolate onto denser bands.", "caveats": ["The vertex's step is from 4 k-points, with 60 filled bands and 41 empty ones. The numerical error is about ±0.38 eV, its largest part from the vertex's bands and cycles."]}, "notes": ["QSGW with the vertex, by VASP on top of our DFT code's G₀W₀, on the structure that r²SCAN relaxed in our DFT code, without spin–orbit coupling or phonons. Starting from HSE06, the levels and orbitals are iterated in both G and the screening, first plainly and then with the attraction between electrons and holes in the screening.", "The attraction between electrons and holes makes the electrons screen more strongly, and that is what narrows the gap."], "values": {"band_gap_by_QSGW_with_the_vertex_in_eV": 7.53, "least_direct_gap_by_QSGW_with_the_vertex_in_eV": 7.61}, "structure": {"cell": {"a": 5.798, "b": 8.164, "c": 5.768}, "sites": [["Sr", "4c", 0.0264, 0.25, 0.4943], ["Hf", "4a", 0, 0, 0], ["O", "4c", 0.4849, 0.25, 0.5694], ["O", "8d", 0.2176, 0.5365, 0.7175]], "relaxed_in": "r²SCAN", "starting_structure": "a calculated one from the Materials Project"}, "notes_on_the_results": {"notes": ["Band gap by QSGW with the vertex: 7.53 eV, indirect, from the zone-boundary point k = (0.5, 0, 0.5) to Γ. The least direct gap is 7.61 eV, at Γ. In r²SCAN the valence-band top lies elsewhere, at Γ. Here k is in the reciprocal axes of the conventional cell.", "Between the two edge states HSE06 gives a gap of 5.85 eV, one step of GW from it gives 6.94, QSGW gives 7.89 and QSGW with the vertex gives 7.53."], "on_the_method": {"uncertainty_of_the_calculation": {"band gap": "0.38 eV"}}}, "run_times": {"this_calculation": ["Our DFT code, G₀W₀@HSE06 quasiparticle energies with their ground state (20 atoms, 8 k-points, 728 bands, 100 eV screening cutoff): 86 s on 4 vCPUs (AMD EPYC).", "Our DFT code, G₀W₀@HSE06 quasiparticle energies with their ground state (20 atoms, 3×3×3 k-mesh, 728 bands, 100 eV screening cutoff): 64 s on 16 vCPUs (Intel Xeon).", "Our DFT code, G₀W₀@r²SCAN quasiparticle energies with their ground state, 3 runs (20 atoms, 2 k-points): from 12 s (728 bands, 100 eV screening cutoff) to 49 s (1,422 bands, 165 eV screening cutoff) on 4 vCPUs (AMD EPYC), summing to 83 s.", "Our DFT code, G₀W₀@r²SCAN quasiparticle energies with their ground state (20 atoms, 2 k-points, 2,707 bands, 260 eV screening cutoff): 39 s on 16 vCPUs (AMD EPYC).", "Our DFT code, r²SCAN single point with band energies (20 atoms, 36 k-points, bands at 8 k-points): 27 s on 4 vCPUs (AMD EPYC 7R43)."]}}